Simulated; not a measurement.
{"formula": "Sn2Te3", "space_group": "P-1", "property": "band gap", "method": {"name": "HSE06, without phonons or spin–orbit coupling, but for the values that name the coupling", "program": "dft", "known_error": "In our tests on 27 semiconductors to which it gave under 1 eV, HSE06 missed the measured gap by 0.2 eV on average."}, "notes": ["HSE06's band edges were sought on its k-mesh, at points where the ground state's bands lie at or near their edges, and where its own levels pointed to a narrower gap. So a place that symmetry doesn't fix is usually taken from those bands, and is only rough.", "The change that spin–orbit coupling makes to the gap is from HSE06 made self-consistent with it.", "Coordinates of k are in the reciprocal axes of the conventional cell."], "caution": "The crystal's structure or ground state is in some doubt; see the notes after the results.", "structure": {"cell": {"a": 6.536, "b": 6.545, "c": 9.506, "alpha": 106.15, "beta": 92.22, "gamma": 117.97}, "sites": [["Sn", "2i", 0.0156, 0.2042, 0.3588], ["Sn", "2i", 0.2259, 0.7022, 0.1549], ["Te", "2i", 0.1669, 0.3176, 0.6986], ["Te", "2i", 0.2327, 0.0517, 0.0086], ["Te", "2i", 0.4536, 0.8499, 0.5877]], "relaxed_in": "r²SCAN+rVV10", "starting_structure": "a calculated one from the Alexandria database"}, "values": {"band_gap_eV": 0.36, "gap_type": "indirect", "valence_top_at": "near k = (−0.16, 0.12, 0.46)", "conduction_bottom_at": "zone-boundary point k = (0.5, −0.5, 0)", "least_direct_gap_eV": 0.69, "least_direct_gap_at": "near k = (0.55, −0.27, 0.37)", "band_gap_with_spin_orbit_eV": 0.34, "least_direct_gap_with_spin_orbit_eV": 0.64}, "ground_state": {"method": "r²SCAN+rVV10", "program": "dft", "energy_above_hull_meV_per_atom": 91, "band_gap_eV": 0.09, "band_gap_with_spin_orbit_eV": 0.09, "magnetic_order": "none"}, "notes_on_the_results": {"notes": ["The coupling changes the ground state's gap by at most a third, and on average narrows its direct gaps by under a third of the least one, so the bands are taken not to be inverted by it.", "The remaining notes are on the crystal's structure and ground state.", "The crystal's relaxation began in space group P1 with 10 atoms in the primitive cell, and ended within 0.03 Å of the higher symmetry of space group P-1.", "Another structure of this formula, one from Alexandria in space group R-3m, lies 91 meV per atom below the crystal."]}, "run_times": {"this_property": ["HSE06 single point with band energies, 3 runs (10 atoms, 48 k-points): from 21 s (bands at 14 k-points) to 23 s (bands at 7 k-points) on 32 vCPUs (AMD EPYC), summing to 66 s.", "HSE06 single point with band energies, 6 runs (10 atoms): from 23 s (18 k-points, bands at 15 k-points) to 85 s (32 k-points, bands at 15 k-points) on 16 vCPUs, summing to 4.2 min.", "HSE06+SOC single point with band energies, 3 runs (10 atoms, 32 k-points): from 3.7 min (bands at 2 k-points) to 4.1 min (bands at 15 k-points) on 32 vCPUs (AMD EPYC), summing to 12 min.", "Together these used 8.0 vCPU-hours."]}}